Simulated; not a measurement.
{"formula": "LiBaLaTe3", "space_group": "Cmcm", "property": "orbital make-up of the electronic states", "method": {"name": "r²SCAN+rVV10, with Löwdin's projections of the states", "program": "our DFT code", "known_error": "In our tests on 61 crystals, our DFT code and VASP agreed within 0.05 eV on a centre and 1 point on a share nine times in ten, but another choice of orbitals often changes a share by 10 to 60% of itself, and typically moves a centre by 0.1 eV, or by 0.3 for an early metal's d and 0.7 for a metal's p."}, "notes": ["Our DFT code projects the states on free atoms' orbitals, made orthogonal by Löwdin's method, and our own script averages over energy, so counts and shares are approximate.", "A shell's centre is the mean energy of the middle 80% of its filled states, over all its element's atoms, and its marks are the means around their 10% and 90% points. Its count includes its share of the bonds, so a formally empty shell has one too.", "Energies are from the valence-band top, and states are counted down to −12 eV, or −17 for Ba 5p, La 5d, Te 5s and Te 5p. A shell may have gaps between its marks, so its centre is a mean and needn't be a level. Weight in a distant band can pull a mark far out, and the centre too.", "The shares of the highest filled and the lowest empty state are means over any states that are degenerate with them. Those within 0.3 eV can differ, since a flatter band nearby can outweigh that state.", "The rest of the states lies in shells that aren't named, such as most elements' outer s, or in no orbital, as between the atoms. Most metals' empty p shells aren't projected on, so their neighbours' counts and shares take in part of that weight.", "The empty d shell of Ba is projected on for the shares, and not for the counts.", "The d shells of Ba and La are wide enough to take in part of the neighbours' states, so their weight in the filled states can be too high.", "The f shell of La is empty in the free atom, so its count is mixed in from other states, and its weight in the filled states depends much on the projection.", "These states are calculated without spin–orbit coupling, which would split Ba 5p and Te 5p.", "The remaining notes are on the crystal's structure and ground state.", "The gap in r²SCAN+rVV10 is typically 20 to 30% too narrow, by our tests.", "With spin–orbit coupling a gap in r²SCAN+rVV10 is usually too narrow, so it needn't be nearer the real one than the gap without."], "structure": {"cell": {"a": 4.649, "b": 14.921, "c": 11.92}, "sites": [["Li", "4c", 0, 0.4727, 0.25], ["Ba", "4c", 0, 0.7502, 0.25], ["La", "4a", 0, 0, 0], ["Te", "4c", 0, 0.0765, 0.25], ["Te", "8f", 0, 0.3597, 0.0663]], "relaxed_in": "r²SCAN+rVV10", "starting_structure": "a calculated one from the Alexandria database"}, "values": {"filled_shells": {"Ba 5p": {"electrons_per_atom": 6.0, "centre_eV": -12.97, "lower_mark_eV": -13.1, "upper_mark_eV": -12.7}, "La 5d": {"electrons_per_atom": 1.9, "centre_eV": null, "lower_mark_eV": null, "upper_mark_eV": -0.8}, "La 4f": {"electrons_per_atom": 0.2, "centre_eV": -0.84, "lower_mark_eV": -2.9, "upper_mark_eV": -0.3}, "Te 5s": {"electrons_per_atom": 1.8, "centre_eV": -9.8, "lower_mark_eV": -10.3, "upper_mark_eV": -9.5}, "Te 5p": {"electrons_per_atom": 5.0, "centre_eV": -1.44, "lower_mark_eV": -2.5, "upper_mark_eV": -0.5}}, "shares_within_0.3_eV_of_the_valence_band_top_percent": {"Te 5p": 87, "La 4f": 5, "La 5d": 3, "Ba 5d": 2, "the rest": 2}, "shares_within_0.3_eV_of_the_conduction_band_bottom_percent": {"La 5d": 52, "Ba 5d": 34, "Te 5p": 5, "La 4f": 2, "the rest": 6}, "shares_of_the_highest_filled_state_percent": {"Te 5p": 89, "La 4f": 7, "Ba 5d": 2, "the rest": 2}, "shares_of_the_lowest_empty_state_percent": {"La 5d": 54, "Ba 5d": 38, "Te 5p": 3, "the rest": 6}}, "ground_state": {"method": "r²SCAN+rVV10", "program": "our DFT code", "energy_above_hull_meV_per_atom": 0, "magnetic_order": "none"}, "notes_on_the_results": {"notes": ["Part of La 5d lies far down, among the s bands, which pull its lower mark down to −8.5 eV, and can pull its centre too, which comes out at −2.26 eV, so neither is given as a value.", "The highest energy at which Ba 5p holds most of the states is −12.83 eV, and the next band begins 2.35 eV above that."]}, "run_times": {"this_property": ["Our DFT code, r²SCAN+rVV10 single point with density of states, 2 runs (12 atoms, 108 k-points, 845-point k-mesh for the density of states): 75 to 85 s each on 16 vCPUs (Intel Xeon).", "Of these, the runs added for the analysis of the shells (methods run: r²SCAN+rVV10) used 23 vCPU-minutes.", "Of these, the runs added for the analysis of the band edges (methods run: r²SCAN+rVV10) used 20 vCPU-minutes.", "A calculation may also rest on runs that weren't added for it."]}}